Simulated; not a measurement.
{"formula": "C28H16Cu2FeN12", "space_group": "P-1", "property": "point defect", "of": {"defect": "P on N's site", "site": ["N", "2i", 0.1166, 0.0879, 0.8591]}, "method": {"name": "HSE06 supercell at one k-point, with the atoms held where r²SCAN+rVV10 left them after a search in PBEsol, and corrected for its size", "program": "VASP 6.6.1, with our DFT code for the band gap and the permittivities, and pydefect 0.10.1 for the correction"}, "notes": ["VASP then ran HSE06 on one of the defect's structures and on the perfect cell, with the atoms held. Those are the states that were stable in r²SCAN or might become so, and the hybrid hasn't tested any other charge. The valence-band top is the perfect cell's highest level, moved by r²SCAN's step from its k-point to the true top, and the gap of 2.7 eV is HSE06's by our DFT code.", "An electron that might trap itself beside it wasn't sought. Only the nearest neighbours are listed, so longer bonds may be left out.", "HSE06 may make the gap of a non-magnetic compound of Fe far too wide, as it does pyrite's by over 1 eV, so levels may lie nearer one edge or both than is given.", "The remaining notes are on the crystal's structure and ground state.", "The gap in r²SCAN+rVV10 is typically 20 to 30% too narrow, by our tests."], "values": {"host_band_gap_eV": 2.72, "stable_charges": [0], "transition_levels": []}, "structure": {"cell": {"a": 6.69, "b": 7.605, "c": 13.37, "alpha": 75.41, "beta": 84.65, "gamma": 80.38}, "sites": [["Fe", "1a", 0, 0, 0], ["Cu", "2i", 0.4348, 0.398, 0.082], ["C", "2i", 0.0087, 0.8386, 0.2177], ["C", "2i", 0.0361, 0.6034, 0.7638], ["C", "2i", 0.0604, 0.2433, 0.6825], ["C", "2i", 0.0617, 0.7098, 0.6646], ["C", "2i", 0.0892, 0.6588, 0.3881], ["C", "2i", 0.1902, 0.5702, 0.8314], ["C", "2i", 0.2449, 0.7796, 0.6368], ["C", "2i", 0.2688, 0.242, 0.6592], ["C", "2i", 0.2742, 0.8943, 0.5364], ["C", "2i", 0.275, 0.2205, 0.0748], ["C", "2i", 0.3149, 0.651, 0.0364], ["C", "2i", 0.3172, 0.0879, 0.8375], ["C", "2i", 0.3939, 0.7401, 0.7091], ["C", "2i", 0.3969, 0.1599, 0.7389], ["N", "2i", 0.1166, 0.0879, 0.8591], ["N", "2i", 0.1721, 0.1294, 0.0511], ["N", "2i", 0.1988, 0.7872, 0.0223], ["N", "2i", 0.2175, 0.5731, 0.4399], ["N", "2i", 0.2918, 0.9892, 0.4547], ["N", "2i", 0.3662, 0.6381, 0.8052], ["H", "2i", 0.0557, 0.259, 0.3902], ["H", "2i", 0.1034, 0.4526, 0.2094], ["H", "2i", 0.1686, 0.8395, 0.1974], ["H", "2i", 0.1736, 0.4882, 0.9099], ["H", "2i", 0.3256, 0.3065, 0.5825], ["H", "2i", 0.4137, 0.0283, 0.9017], ["H", "2i", 0.4405, 0.8478, 0.2754], ["H", "2i", 0.4641, 0.2055, 0.3108]], "relaxed_in": "r²SCAN+rVV10", "starting_structure": "a measured one from the Crystallography Open Database"}, "ground_state": {"method": "r²SCAN+rVV10", "program": "our DFT code", "energy_above_hull_meV_per_atom": 283, "magnetic_order": "none"}, "notes_on_the_results": {"notes": ["Charges from +2 to −2 were calculated, in a supercell of 118 atoms whose images lie 9.3 Å apart. There, at one mean-value k-point, away from Γ, VASP relaxed 17 defect structures with PBEsol, and then, with r²SCAN+rVV10, the best at each charge that the defect held. A relaxation stops, often at its first step in the second functional, once it is predicted to gain under 4 meV more in the first or 8 meV in the second, and that gain is counted. One that runs out of steps may have up to 50 meV left. The size correction (after Kumagai and Oba) uses a static permittivity of 3.6 to 4.7 by axis. Of three sites it is on the one that is lowest at a charge of 0, by 0.47 and 1.72 eV in PBEsol. Its other charges were started only there, and on another site its levels may differ. Of the six sites that N has, only three were calculated.", "The defect is neutral at every Fermi level, with no level found in the gap. No positive state was found to be stable in the gap. No negative state was found to be stable in the gap.", "Counting from the valence-band top, the study from r²SCAN+rVV10's energies, in the same gap, has no level in the gap.", "At a charge of 0, it has 2 C at 1.70 Å, where N had 2 C at 1.34 Å.", "The remaining notes are on the crystal's structure and ground state.", "Its volume ends 6% smaller than in the measured structure from which it began. The calculation leaves out thermal and zero-point expansion."], "on_the_method": {"known_error": "This sort of defect wasn't checked systematically, but donors' levels deeper than 0.1 eV were 0.3 eV from measured ones on average, and anion vacancies' 0.5 eV."}}, "run_times": {"this_property": ["Our DFT code, r²SCAN single point, 2 runs (59 atoms): 10 s (18 k-points) and 24 s (80 k-points) on 16 vCPUs (AMD EPYC).", "Our DFT code, r²SCAN single point with band energies, 4 runs (59 atoms): from 16 s (18 k-points, bands at 15 k-points) to 33 s (18 k-points, bands at 88 k-points) on 16 vCPUs (AMD EPYC), summing to 95 s.", "Our DFT code, HSE06 single point with band energies (59 atoms, 18 k-points, bands at 6 k-points): 7.2 min on 32 vCPUs (AMD EPYC).", "Our DFT code, r²SCAN DFPT Γ-point phonons, permittivity and Born charges with their ground state (59 atoms, 40 k-points, further k-points of its own for the field's response): 7.5 min on 16 vCPUs (Intel Xeon).", "pydefect, finite-size charge corrections, 12 runs: 2 to 3 s each on 4 vCPUs (AMD EPYC), summing to 35 s.", "Its runs, timed or not, include those on the perfect crystal, and the semilocal search for the defect's structures."]}}